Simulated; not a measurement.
{"formula": "InWO4", "space_group": "Cmmm", "property": "infrared spectrum", "method": {"name": "r²SCAN+U (U = 3 eV on W), from the harmonic vibrations at Γ and the Born charges, with those charges from Berry phases, and with the electronic permittivity in HSE06", "program": "dft", "known_error": "In our tests of r²SCAN on 200 measured infrared and Raman lines of 41 crystals, half of the frequencies were within 1.6% and nine in ten within 7%, soft ones worst, but no intensity was compared with a measurement; none of those tests was on a magnet."}, "notes": ["In our tests HSE06's electronic permittivity was 5% below the measured one in MnO, and 7 to 25% below PBEsol+U's in four oxides.", "By symmetry, the optical modes are 2Ag + 2B1g + B2g + B3g, seen in Raman spectra alone; and 3B1u + 3B2u + 3B3u, seen in infrared spectra alone.", "Only a few kinds of bond are examined in naming a mode's motion, so it may also stretch others.", "The lines are at their harmonic, transverse frequencies. Stability away from Γ wasn't calculated. Intensities are areas, averaged over directions and for a mole of the formula as it's written. A relative one has the largest as 100, and is null where symmetry forbids the line. Brackets give the direction of the field that is absorbed. Only the main shares of the kinetic energy are given.", "The values leave out spin–orbit coupling.", "The remaining notes are on the crystal's structure and ground state.", "The gap in r²SCAN+U may be too narrow, but a U on Mo or W can also open a gap in a crystal that is really a metal.", "The magnetic orders were compared without spin–orbit coupling, which is strong on W, and can change which is lowest.", "r²SCAN+U can choose the wrong magnetic order, or give one to a crystal that really has none.", "A U can give moments to a compound with one d electron that really has none, as it does the metal SrVO₃, and VO₂, whose ions really pair."], "caution": "Some of these results are doubtful; see the notes after them.", "values": {"infrared_active_lines": 9, "strongest_line_cm-1": 334, "its_intensity_km_per_mol": 2207, "total_intensity_km_per_mol": 7051, "highest_polar_longitudinal_frequency_cm-1": 843, "lines": [{"frequency_cm-1": 92, "symmetry": "B1u (∥ c)", "relative_intensity": 7, "raman_active": false, "kinetic_energy": "In 46%, W 45%"}, {"frequency_cm-1": 132, "symmetry": "B1g", "relative_intensity": null, "raman_active": true, "kinetic_energy": "O 100%"}, {"frequency_cm-1": 187, "symmetry": "B3u (∥ a)", "relative_intensity": 37, "raman_active": false, "kinetic_energy": "In 50%, O 47%"}, {"frequency_cm-1": 220, "symmetry": "B2u (∥ b)", "relative_intensity": 9, "raman_active": false, "kinetic_energy": "In 65%, W 19%, O 16%"}, {"frequency_cm-1": 247, "symmetry": "B2u (∥ b)", "relative_intensity": 10, "raman_active": false, "kinetic_energy": "O 73%, W 24%"}, {"frequency_cm-1": 298, "symmetry": "B3u (∥ a)", "relative_intensity": 17, "raman_active": false, "kinetic_energy": "W 41%, O 40%, In 19%"}, {"frequency_cm-1": 334, "symmetry": "B1u (∥ c)", "relative_intensity": 100, "raman_active": false, "kinetic_energy": "O 78%, In 20%", "motion": "stretches W–O"}, {"frequency_cm-1": 390, "symmetry": "B1g", "relative_intensity": null, "raman_active": true, "kinetic_energy": "O 100%"}, {"frequency_cm-1": 423, "symmetry": "B2g", "relative_intensity": null, "raman_active": true, "kinetic_energy": "O 100%"}, {"frequency_cm-1": 517, "symmetry": "B1u (∥ c)", "relative_intensity": 9, "raman_active": false, "kinetic_energy": "O 96%", "motion": "stretches W–O"}, {"frequency_cm-1": 537, "symmetry": "B3g", "relative_intensity": null, "raman_active": true, "kinetic_energy": "O 100%", "motion": "stretches W–O"}, {"frequency_cm-1": 565, "symmetry": "B3u (∥ a)", "relative_intensity": 97, "raman_active": false, "kinetic_energy": "O 95%", "motion": "stretches W–O"}, {"frequency_cm-1": 565, "symmetry": "B2u (∥ b)", "relative_intensity": 32, "raman_active": false, "kinetic_energy": "O 93%", "motion": "stretches W–O"}, {"frequency_cm-1": 613, "symmetry": "Ag", "relative_intensity": null, "raman_active": true, "kinetic_energy": "O 100%", "motion": "stretches W–O"}, {"frequency_cm-1": 824, "symmetry": "Ag", "relative_intensity": null, "raman_active": true, "kinetic_energy": "O 100%", "motion": "stretches W–O"}]}, "structure": {"cell": {"a": 6.641, "b": 6.765, "c": 3.235}, "sites": [["In", "2a", 0, 0, 0], ["W", "2c", 0.5, 0, 0.5], ["O", "4h", 0.2141, 0, 0.5], ["O", "4i", 0, 0.318, 0]], "relaxed_in": "r²SCAN+U (U = 3 eV on W)", "starting_structure": "a calculated one, made by putting other elements into a structure from the Materials Project or the Crystallography Open Database and relaxing it with the learned potential PET-OMat"}, "ground_state": {"method": "r²SCAN+U", "program": "dft", "energy_above_hull_meV_per_atom": 0, "magnetic_order": "ferromagnetic", "kind_of_order_is_decided_in_this_method": false}, "notes_on_the_results": {"notes": ["The second strongest line, at 565 cm⁻¹, is 97% as strong as the strongest, so a small error could make them change places.", "The Born charges, as means over directions and each element's atoms, are 3.95 for In, 6.34 for W and −2.57 for O. A line's dipole needn't follow from the mean Born charges, since their principal values run from 3.44 to 8.00 for W and from −4.67 to −1.22 for O.", "The remaining notes are on the crystal's structure and ground state.", "The magnetic order is undecided, since the lowest states are too close to rank with confidence.", "The gap depends on the order: in r²SCAN+U and on the same k-points, another state, with opposed spins and no net moment, has a gap that is 0.12 eV wider.", "A U works against bonds between atoms of Mo or W, and favours moments in their place: in our tests with r²SCAN, it removed the pairs of MoO₂'s measured structure, and took the real La₂Mo₂O₇ from 9 to 67 meV per atom above the hull. Here such atoms have moments and lie near enough to bond, so those moments, the structure and any gap may be false, and the crystal may seem more stable than it is."]}, "run_times": {"this_property": ["r²SCAN+U finite-difference Γ-point phonons with their ground state (6 atoms, 192 k-points, spin-polarised): 54 s on 16 vCPUs (AMD EPYC).", "r²SCAN+U single point with Berry-phase polarisation, 11 runs (6 atoms, 324 k-points, spin-polarised): 22 to 64 s each on 4 vCPUs (AMD EPYC), summing to 6.7 min.", "HSE06 single point (6 atoms, 54 k-points, spin-polarised): 19 s on 16 vCPUs (AMD EPYC).", "HSE06 DFPT permittivity and Born charges with their ground state (6 atoms, 54 k-points, 360-point k-mesh for the field's response in a reduced basis, 504-point k-mesh for the sum of the electric susceptibility, 4×4×4 k-mesh for the exact exchange in that response, spin-polarised): 12 min on 32 vCPUs (AMD EPYC).", "Together these used 7.2 vCPU-hours."]}}